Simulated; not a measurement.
{"formula": "BaAc2Mn2O7", "space_group": "I4/mmm", "property": "band gap", "method": {"name": "HSE06, without phonons or spin–orbit coupling", "program": "dft", "known_error": "In our tests HSE06 and r²SCAN disagreed on which magnets are half-metals, as on Co₂MnSi and Co₂FeSi, and we have no test of one spin's gap against measurement."}, "notes": ["HSE06 exaggerates a metal's splitting of the spins, and can make a half-metal of one that really has no such gap, or no moments.", "The calculation keeps the crystal's symmetry, so it could miss a gap that needs orbitals or charges to order, or atoms to pair.", "The remaining notes are on the crystal's structure and ground state.", "r²SCAN+U can choose the wrong magnetic order, or give one to a crystal that really has none."], "caution": "The crystal's structure or ground state is in some doubt; see the notes after the results.", "structure": {"cell": {"a": 3.973, "c": 21.353}, "sites": [["Ba", "2a", 0, 0, 0], ["Mn", "4e", 0, 0, 0.406], ["Ac", "4e", 0, 0, 0.1801], ["O", "2b", 0, 0, 0.5], ["O", "4e", 0, 0, 0.2984], ["O", "8g", 0, 0.5, 0.1015]], "relaxed_in": "r²SCAN+U (U = 1.7 eV on Mn)", "starting_structure": "a guess, made by putting other elements into another crystal's structure, and relaxing or resizing it with learned potentials"}, "values": {"band_gap_eV": 0.0, "gap_of_one_spin_eV": 4.8, "sizes_of_the_largest_moments_within_atomic_spheres_μB": {"Mn": 3.54}}, "ground_state": {"method": "r²SCAN+U", "program": "dft", "energy_above_hull_meV_per_atom": 1, "band_gap_eV": 0.0, "band_gap_with_spin_orbit_eV": 0.0, "magnetic_order": "ferromagnetic", "kind_of_order_is_decided_in_this_method": false}, "notes_on_the_results": {"notes": ["It is a half-metal in HSE06: the minority spin has a gap of 4.80 eV, with the Fermi level about 2.7 eV above the gap's lower edge.", "In r²SCAN+U it is a half-metal too.", "The remaining notes are on the crystal's structure and ground state.", "The magnetic order is undecided, since the lowest states are too close to rank with confidence.", "The Mn ions lie on a symmetry axis and, by a rough count from the net moment, may have their d level partly filled, and no run started from a Jahn–Teller distortion that alternates from ion to ion. So r²SCAN+U could have missed a gap that needs such a distortion, or an order of the orbitals or charges.", "The crystal comes out as a metal with its U, which suits insulators: a U favours moments, and an order of charges or orbitals that would open a gap can be missed."]}, "run_times": {"this_property": ["HSE06 single point with band energies, 2 runs (12 atoms, 147 k-points, bands at 4 k-points, spin-polarised): 79 s to 1.8 min each on 32 vCPUs (Intel Xeon).", "PBEsol+U single point, 6 runs (12 atoms, 25 k-points, spin-polarised): 10 to 20 s each on 4 vCPUs (Intel Xeon), summing to 92 s.", "PBEsol+U search for the lowest filling of the orbitals (12 atoms, 25 k-points, spin-polarised, light settings): 18 s on 4 vCPUs (Intel Xeon).", "Together these used 1.8 vCPU-hours."]}}